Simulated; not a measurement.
{"formula": "Sr2ScSbO6", "space_group": "P2_1/c", "property": "elastic stiffness", "method": {"name": "r²SCAN, from the stresses under strains of about 1% with the atoms relaxed, at 0 K", "program": "dft", "known_error": "In our tests of r²SCAN on semiconductors and insulators without moments, the bulk modulus was typically 6% from the measured one (167 crystals), and the shear modulus 4%, mostly too high (57)."}, "notes": ["The constants are the independent ones, in Voigt's notation, with x along a and y in the plane of a and b.", "The first three moduli are a polycrystal's, as Hill's means of Reuss's and Voigt's bounds, and they give the sound speeds and the Debye temperature. The hydrostatic bulk modulus is a single crystal's, in the limit of zero pressure. The minimum conductivity is Cahill's estimate of what vibrations alone would carry in the same solid fully disordered, at high temperature, and isn't the crystal's.", "An elastically stable crystal can still have unstable vibrations.", "The values leave out spin–orbit coupling.", "The remaining notes are on the crystal's structure and ground state.", "The gap in r²SCAN is typically 20 to 30% too narrow, by our tests."], "structure": {"cell": {"a": 5.7, "b": 5.689, "c": 9.848, "beta": 125.3}, "sites": [["Sr", "4e", 0.254, 0.0167, 0.7503], ["Sc", "2a", 0, 0, 0], ["Sb", "2d", 0.5, 0, 0.5], ["O", "4e", 0.2001, 0.0074, 0.2568], ["O", "4e", 0.2641, 0.7212, 0.0296], ["O", "4e", 0.3098, 0.2333, 0.0297]], "relaxed_in": "r²SCAN", "starting_structure": "a calculated one from the Materials Project"}, "values": {"bulk_modulus_GPa": 159, "shear_modulus_GPa": 88.5, "young_modulus_GPa": 224, "poisson_ratio": 0.27, "elastically_stable": true, "elastic_constants_GPa": {"C11": 278, "C12": 102, "C13": 110, "C22": 279, "C23": 85.5, "C33": 279, "C44": 93.3, "C55": 93.1, "C66": 78.5, "C15": -2.5, "C25": 0.7, "C35": 0.9, "C46": -0.3}, "density_g_per_cm3": 5.58, "hydrostatic_bulk_modulus_GPa": 159, "bulk_modulus_bounds_GPa": [159, 159], "shear_modulus_bounds_GPa": [88.2, 88.8], "universal_anisotropy_index": 0.04, "bulk_over_shear_modulus": 1.8, "young_moduli_along_x_y_z_GPa": [216, 233, 226], "linear_compressibilities_along_x_y_z_per_TPa": [1.93, 2.23, 2.14], "longitudinal_sound_speed_km_per_s": 7.04, "transverse_sound_speed_km_per_s": 3.98, "mean_sound_speed_km_per_s": 4.43, "debye_temperature_K": 560, "minimum_lattice_thermal_conductivity_W_per_m_K": 1.5}, "measured": ["Measured on Sr2ScSbO6 (tetragonal): density 5.49 g/cm³."], "ground_state": {"method": "r²SCAN", "program": "dft", "energy_above_hull_meV_per_atom": 0, "magnetic_order": "none"}, "run_times": {"this_property": ["r²SCAN relaxation in a fixed cell for the elastic constants, 9 runs (20 atoms, 72 k-points): from 9 s (1 step) to 26 s (5 steps) on 16 vCPUs (AMD EPYC), summing to 2.5 min."]}}